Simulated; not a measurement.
{"subject": "Diffusion of one Sb adatom on diamond(111), with one H on each top C atom", "series": ["Adatoms on diamond(111), with one H on each top C atom, in which the adatom changes"], "substrate": "The cell has C₉₆H₃₂ and one adatom, in 10.06 × 10.06 Å at 120°, and is 22.3 Å high. The slab was cut from the bulk crystal, with 3 bilayers and an H-capped back. The lowest bilayer and its H are held. Its lattice constants are r²SCAN+rVV10's. The clean slab was relaxed in each semilocal method, also from one random shake, which found nothing lower by over 0.02 eV.", "method": {"r²SCAN+rVV10": "Plane-wave PAW in the DFT code, with a cutoff of 510 eV (the middle of a smooth one), 2 × 2 k-points centred on Γ, Gaussian smearing of 0.01 eV extrapolated to zero, and a dipole correction. Spin is collinear, with a free moment. Each site and saddle is converged to 0.03 eV/Å on DFT's own forces, and each saddle's DFT curvature along its path is negative or nearly zero, unless a doubt says otherwise. Forces had an SCF tolerance of 1e-6 eV an atom, which is looser than the default. Each energy had the default, and the program's search for lower electronic states.", "rev-vdW-DF2": "Converged in the same way in the same cell, with a cutoff of 510 eV. r²SCAN+rVV10's points didn't give its barriers, so it had a search of its own, from those paths.", "PBEsol": "Converged in the same way in the same cell, with a cutoff of 510 eV. r²SCAN+rVV10's points didn't give its barriers, so it had a search of its own, from those paths.", "HSE06+D3(BJ)": "Single points on r²SCAN+rVV10's structures, at 510 eV, with the search for lower electronic states. D3 has its published weights, under which its coefficients can jump along a path, so the barriers are HSE06's without it. Only each route's highest saddle was repeated.", "search": "The learned potential PET-MAD-S v1.6.0 and then PET-OMat-S v1.0.0, corrected to this case's 51 r²SCAN+rVV10 points, proposed the structures. From 6 unlike places it found 3 sites and traced 2 paths between sites. Exchange with the surface's atoms isn't covered. Every energy here is DFT's, but which sites a saddle joins, and the stability of each point in other directions, rest on that corrected potential. Two uncorrected potentials also relaxed starts on and between the surface's caps. DFT tried 3 proposals of theirs, which gave no site under the lowest until then. Routes that stop at a minimum beneath the surface weren't sought.", "left_out": "The energies have no zero-point or thermal part, and no spin–orbit coupling. The cell is neutral, and the surface has no defects but those named."}, "known_errors": ["Against 87 measured barriers on flat faces, mostly of metals, r²SCAN+rVV10's median error is 26% (0.08 eV), more often too high than too low, which misses our mark of 20%. Between cases that share an adatom or a substrate and differ by over 0.1 eV, it has the right order in 169 of 186 pairs, with a mean error of 47% of the mean difference. The measurements have errors too, and those of different laboratories sometimes differ severalfold. Only 9 of them aren't on metals (Ge(001), Si(001), TiO2(110), graphene), and there the median error is 31% (0.09 eV), or 26% in PBEsol.", "Against 26 measured adsorption energies of metal atoms, nearly all on metals, r²SCAN+rVV10's median error is 26% (0.53 eV; always guessing the measured median gives 15%), and it binds too strongly in 21. That misses our mark of 10%.", "A harder search from other starts, begun on another potential, was made for 19 random cases of this sort (4 slower ones, on the less symmetric faces above all, had not ended, and may do worse). It changed 1 of 18 barriers by over 0.03 eV (+0.12 eV), and 3 more had a value in only one of the searches. Rearranged structures are only met by chance, and it met one over 0.1 eV below the usual search's lowest in 4 of those cases. In one its lowest site was 0.1 eV (3%) lower.", "Thicker or wider slabs of this sort weren't tried with an adatom."], "meanings": "An adsorption energy is from the clean slab and the free atom, and is negative where the atom binds. A barrier for hopping is the highest saddle on the lowest route that was found from the adatom's lowest site to a copy of it, less that site's energy. A structure counts as rearranged, and not as a site, if an atom of the slab has left its place, or if the adatom lies over 2 Å below where it would touch the slab from above (by covalent radii). Hydrogen isn't counted in that height, and at a site the hydrogens may have turned, and one may have left its atom, by up to 4.2 Å.", "doubts": ["Some of these results are doubtful; see the notes after them."], "energies_eV": {"adsorption energy at the search's lowest site": {"r²SCAN+rVV10": -0.2, "rev-vdW-DF2": -0.205, "PBEsol": -0.097, "HSE06+D3(BJ)": -0.269}, "adsorption energy in a structure with a surface bond to H opened": {"r²SCAN+rVV10": -0.216, "rev-vdW-DF2": -0.349, "PBEsol": -0.404}}, "not_found": ["r²SCAN+rVV10 has no barrier for hopping in the easiest direction, as it didn't converge on a saddle at the top of the path.", "rev-vdW-DF2 has no barrier for hopping in the easiest direction, as it didn't converge on a saddle at the top of the path.", "PBEsol has no barrier for hopping in the easiest direction, as it didn't converge on a saddle at the top of the path."], "agreement_between_methods": ["The adsorption energy spans 0.172 eV among these 4 methods, or 89% of their mean size.", "The adsorption energy in a structure with a surface bond to H opened spans 0.188 eV among these 3 methods, or 58% of their mean size.", "They agree on the sign of each energy that more than one of them gives."], "sites_and_saddles_in_r²SCAN+rVV10": {"lowest site": {"nearest_neighbours_A": "3 H at 3.15, 3 H at 4.03", "height_over_the_clean_slab's_outermost_atom_A": 2.79, "most_displaced_atom_of_the_slab": "C, by 0.00 Å", "adatom's_Bader_charge_e": 0.0, "adatom's_Hirshfeld_moment_muB": 2.8, "cell's_moment_muB": 3.0, "highest_filled_and_lowest_empty_level_at_the_sampled_k_points_from_the_vacuum_eV": {"r²SCAN+rVV10": [-3.96, -3.09], "HSE06+D3(BJ)": [-4.37, -3.03]}, "atoms_around_the_adatom_A": "Sb 0.00 0.00 0.00; H 1.25 0.72 -2.80; H -1.26 0.72 -2.80; H 0.00 -1.45 -2.80; H 2.52 -1.45 -2.80; H 0.00 2.91 -2.80; H -2.52 -1.45 -2.80; C 1.26 0.73 -3.90; C -1.26 0.73 -3.90; C 0.00 -1.45 -3.90"}, "other site 1": {"energy_over_the_lowest_site_eV": 0.004, "nearest_neighbours_A": "1 H at 2.93, 1 H at 3.42, 1 H at 3.63, 1 H at 3.65", "height_over_the_clean_slab's_outermost_atom_A": 2.85, "most_displaced_atom_of_the_slab": "C, by 0.01 Å", "adatom's_Bader_charge_e": 0.0, "adatom's_Hirshfeld_moment_muB": 2.81, "cell's_moment_muB": 3.0, "highest_filled_and_lowest_empty_level_at_the_sampled_k_points_from_the_vacuum_eV": {"r²SCAN+rVV10": [-3.95, -3.08]}, "atoms_around_the_adatom_A": "Sb 0.00 0.00 0.00; H 0.33 -0.53 -2.86; H -0.93 1.64 -2.85; H -2.18 -0.53 -2.85; H 1.58 1.64 -2.85; C 0.33 -0.53 -3.96; H -0.93 -2.71 -2.85; H 2.84 -0.53 -2.85"}, "structure with a surface bond to H opened": {"found": "Apart from the search, by a relaxation that began with the atom inside such a bond. Here one C–H bond has gone from 1.10 to 3.04 Å, with that H 1.72 Å from the adatom. Any other method relaxed this structure.", "nearest_neighbours_A": "1 H at 1.72, 1 C at 2.31", "height_over_the_clean_slab's_outermost_atom_A": 1.24, "most_displaced_atom_of_the_slab": "H, by 2.19 Å, with its neighbours 1 Sb at 1.72 Å", "adatom's_Hirshfeld_moment_muB": 0.8, "atoms_around_the_adatom_A": "Sb 0.00 0.00 0.00; H 1.46 0.84 0.31; C 0.12 0.07 -2.30; H -1.16 -2.14 -1.25; H -2.44 0.07 -1.25; H -1.14 2.27 -1.24; H 1.39 -2.13 -1.24; H 1.39 2.28 -1.25; H 2.67 0.06 -1.25; C -1.14 0.79 -2.81; C 0.12 -1.38 -2.81; C 1.38 0.80 -2.81; C -2.40 0.07 -2.35; C -1.14 -2.12 -2.35; C -1.14 2.25 -2.35; C 1.38 -2.11 -2.35; C 1.38 2.26 -2.35; C 2.65 0.07 -2.35; C -2.40 -1.38 -2.83; C 0.12 2.98 -2.83; C 2.64 -1.38 -2.83"}}, "in_the_other_searches": {"rev-vdW-DF2": {"lowest site": {"nearest_neighbours_A": "3 H at 3.14, 2 H at 4.02, 1 H at 4.03", "size_of_the_adatom's_moment_muB": 2.78}}, "PBEsol": {"lowest site": {"nearest_neighbours_A": "3 H at 3.06, 2 H at 3.96, 1 H at 3.97", "size_of_the_adatom's_moment_muB": 2.75}}}, "clean_surface": {"band_edges_on_a_Γ_centred_3x3_mesh_from_the_vacuum_eV": {"r²SCAN+rVV10": [-3.81, -0.71], "HSE06+D3(BJ)": [-4.24, -0.72]}, "the_same_at_the_k_points_of_the_adatom's_runs,_which_can_miss_the_edges": {"r²SCAN+rVV10": [-3.81, -0.7], "HSE06+D3(BJ)": [-4.24, -0.72]}}, "free_atom": {"moment_muB": {"r²SCAN+rVV10": 3.0, "rev-vdW-DF2": 3.0, "PBEsol": 3.0, "HSE06+D3(BJ)": 3.0}}, "notes_on_the_results": {"doubts": ["The search's lowest site opens no bond of the surface's caps. A separate start, with the atom inside one of the surface's bonds to H, ended with one C–H bond open, 0.02 eV lower in r²SCAN+rVV10. In rev-vdW-DF2 and PBEsol it's over 0.05 eV lower. That is only a local minimum, and other such structures, which can be far lower, weren't sought."]}, "run_times": ["r²SCAN+rVV10 relaxation of a clean slab (128 atoms): 45 s on 16 vCPUs (AMD EPYC).", "search for sites and paths on the learned potential PET-MAD-S v1.6.0 (129 atoms): 101 s on 16 vCPUs (AMD EPYC).", "r²SCAN+rVV10 single points that steer the search in the DFT code, 10 runs (129 atoms): 10 to 20 s each on one H100.", "search for sites and paths on the learned potential PET-OMat-S v1.0.0, corrected to the DFT points so far, 16 runs (129 atoms): 166 to 691 s each on 16 vCPUs (AMD EPYC, Intel Xeon).", "r²SCAN+rVV10 points that settle a minimum, and its search for lower states, in the DFT code, 7 runs (129 atoms): 32 to 141 s each on one H100.", "r²SCAN+rVV10 points that settle a saddle, and its search for lower states, in the DFT code, 4 runs (129 atoms): 58 to 101 s each on one H100.", "search for sites between the caps, on the learned potential PET-MAD-S v1.6.0 (129 atoms): 55 s on 16 vCPUs (AMD EPYC).", "search for sites between the caps, on the learned potential PET-OMat-S v1.0.0 (129 atoms): 147 s on 16 vCPUs (AMD EPYC).", "r²SCAN+rVV10 single point of a clean slab, with the search for lower states, in the DFT code (128 atoms): 45 s on 16 vCPUs (AMD EPYC).", "r²SCAN+rVV10 states of a free atom in the DFT code (1 atoms): 122 s on 8 vCPUs (AMD EPYC).", "r²SCAN+rVV10 single point of a clean slab, for its band edges, in the DFT code (128 atoms): 9 s on one H200.", "rev-vdW-DF2 relaxation of a clean slab, 2 runs (128 atoms): 20 to 63 s each on 16 vCPUs (AMD EPYC).", "rev-vdW-DF2 points that settle a minimum, and its search for lower states, in the DFT code, 5 runs (129 atoms): 22 to 65 s each on one H100.", "PBEsol relaxation of a clean slab, 2 runs (128 atoms): 10 to 36 s each on 16 vCPUs (AMD EPYC).", "PBEsol points that settle a minimum, and its search for lower states, in the DFT code, 4 runs (129 atoms): 20 to 67 s each on one H100.", "rev-vdW-DF2 single point of a clean slab, with the search for lower states, in the DFT code (128 atoms): 54 s on 16 vCPUs (AMD EPYC).", "rev-vdW-DF2 states of a free atom in the DFT code (1 atoms): 109 s on 8 vCPUs (Intel Xeon).", "rev-vdW-DF2 single points that steer the search in the DFT code, 3 runs (129 atoms): 13 to 22 s each on one H100.", "rev-vdW-DF2 points that settle a saddle, and its search for lower states, in the DFT code, 8 runs (129 atoms): 37 to 175 s each on one H100.", "PBEsol single point of a clean slab, with the search for lower states, in the DFT code (128 atoms): 37 s on 16 vCPUs (AMD EPYC).", "PBEsol states of a free atom in the DFT code (1 atoms): 46 s on 8 vCPUs (Intel Xeon).", "PBEsol single points that steer the search in the DFT code, 2 runs (129 atoms): 12 to 18 s each on one H100.", "PBEsol points that settle a saddle, and its search for lower states, in the DFT code, 4 runs (129 atoms): 38 to 193 s each on one H100.", "HSE06+D3(BJ) single point of a clean slab, with the search for lower states, in the DFT code (128 atoms): 29 s on one H200.", "HSE06+D3(BJ) states of a free atom in the DFT code (1 atoms): 38 s on 8 vCPUs (Intel Xeon).", "HSE06+D3(BJ) single point of a clean slab, for its band edges, in the DFT code (128 atoms): 12 s on one H200.", "HSE06+D3(BJ) single points, with the search for lower states, in the DFT code (129 atoms): 40 s on one H100."]}